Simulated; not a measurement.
{"formula": "SrSe4Br6", "space_group": "P-1", "property": "effective masses", "method": {"name": "r²SCAN+rVV10 without spin–orbit coupling or phonons, as the bare bands' conductivity masses, averaged over each edge's carriers at 300 K", "program": "The DFT code and BoltzTraP2 26.3.1", "known_error": "In our tests against HSE06 with spin–orbit coupling, r²SCAN's mean masses were 8% off for the electrons of 12 semiconductors and 13% off for the holes of nine, which were mostly too light."}, "notes": ["A carrier's mass is the harmonic mean over directions.", "The distance to the next band is the least at one k-point, among the states within 0.1 eV of the edge.", "Coordinates of k are in the reciprocal axes of the conventional cell.", "The remaining notes are on the crystal's structure and ground state.", "The gap of a halide in r²SCAN+rVV10 is typically 25 to 35% too narrow, by our tests."], "caution": "The crystal's structure or ground state is in some doubt; see the notes after the results.", "values": {"electron_mass_mₑ": 1.2, "electron_masses_by_direction_mₑ": {"at 18° from [1−10]": 0.59, "at 22° from a": 1.6, "at 2° from the normal to the ab plane": 9.2}, "electron_density_of_states_mass_mₑ": 2.6, "effective_density_of_conduction_states_at_300_K_per_cm3": 1.1e+20, "conduction_bottom_at": "near k = (0.33, −0.11, 0.42)", "distance_to_the_next_conduction_band_eV": 0.04, "hole_mass_mₑ": 2.2, "hole_masses_by_direction_mₑ": {"at 21° from b": 1.5, "at 22° from the normal to the bc plane": 2.3, "at 19° from [1−11]": 3.8}, "hole_density_of_states_mass_mₑ": 3.8, "effective_density_of_valence_states_at_300_K_per_cm3": 1.8e+20, "valence_top_at": "near k = (0.1, 0.14, 0.23)", "distance_to_the_next_valence_band_eV": 0.05}, "structure": {"cell": {"a": 6.532, "b": 7.233, "c": 8.259, "alpha": 80.35, "beta": 63.31, "gamma": 86.07}, "sites": [["Sr", "1a", 0, 0, 0], ["Se", "2i", 0.0944, 0.5468, 0.6539], ["Se", "2i", 0.2251, 0.6182, 0.3144], ["Br", "2i", 0.1156, 0.1456, 0.278], ["Br", "2i", 0.2923, 0.6627, 0.9518], ["Br", "2i", 0.3697, 0.2292, 0.6374]], "relaxed_in": "r²SCAN+rVV10", "starting_structure": "a calculated one from the Alexandria database"}, "ground_state": {"method": "r²SCAN+rVV10", "program": "dft", "energy_above_hull_meV_per_atom": 60, "magnetic_order": "none"}, "notes_on_the_results": {"notes": ["The remaining notes are on the crystal's structure and ground state.", "The crystal's relaxation moved far from the starting structure."]}, "run_times": {"this_property": ["r²SCAN+rVV10 single point with band energies, 5 runs (11 atoms, 36 k-points): from 7 s (bands at 91 k-points) to 23 s (bands at 269 k-points) on 16 vCPUs (Intel Xeon), summing to 82 s.", "r²SCAN+rVV10 single point with band energies (11 atoms, 36 k-points, bands at 2 k-points): 17 s on 4 vCPUs (Intel Xeon).", "BoltzTraP2, band interpolation and Boltzmann transport (11 atoms, 7 bands, 617 irreducible k-points): 6 s on 4 vCPUs (AMD EPYC).", "Together these used 23 vCPU-minutes."]}}